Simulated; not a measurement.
{"material": "GaN with In on 8.33% of the cation sites, as a (0001) film at +3% biaxial strain", "series": ["GaN with 4 X on cation sites, in a cell of 48 formula units, as a film at +3% strain: the element X changes", "GaN with 4 In on cation sites, in a cell of 48 formula units, as a film: the strain changes", "GaN with n In on cation sites, in a cell of 48 formula units, as a film at +3% strain: the number n changes"], "method": "Plane-wave PAW DFT in our DFT code, with static nuclei, in a neutral periodic cell of 48 formula units, Ga44In4N48. Structures were searched with the learned potential PET-MAD, which also proposed the steps, and relaxed on r²SCAN+rVV10's forces at the k-point (¼, ¼, ¼). Values in r²SCAN, PBEsol and LDA are each relaxed again in that functional, on its own lattice, and HSE06's are single points on the r²SCAN+rVV10 structures. Energies, gaps and charges are taken on four k-points that include Γ, after a search for lower electronic states, which also tries spin in the main method, and in the others if the gap is narrow. A gap is between the last filled and the first empty level there, a defect's included. The smooth cutoff is centred at 570 eV, or 510 eV in HSE06. The film is a bulk cell with no surfaces, whose plane is held at this strain from the same composition's stress-free wurtzite phase (positive is tensile). Its height is free. The cations are in one fixed quasi-random arrangement. Coordinations are Hoppe's effective ones, with their weighted bond lengths. The dopants' and vacancies' sites aren't searched again in the reversed state, so it can differ in energy. Uniform reversal is a climbing elastic band on which the columns of atoms along c are held in step. The atoms are otherwise free. A barrier is its top over the starting state. That top wasn't tested for a second unstable direction, so a lower way may lie beside it. The polarisation is half the charge that a reversal moves along c, by Berry phases. Those phases, and the images' and the reversed state's energies, are at (¼, ¼, ¼). The steepest slope is the field along c at which the band's own path would run downhill throughout. Nothing is relaxed in a field, so it only estimates the intrinsic coercive field. Real films switch by nuclei and moving walls, at lower fields. The free path holds no atoms, and its barrier depends on the cell's size. It was searched with PET-MAD, on which its way between the saddles rests. The other methods have only the saddle that is highest in the main one.", "known_errors": ["The checks against measurements give mean differences, for r²SCAN+rVV10 unless another method is named. Our marks were set beforehand. A value's is in brackets, and changes between compositions or stresses have to be within 50% of their size, with 80% going the right way.", "The polarisation, against the remanent one of AlScN, AlBN, AlYN, AlGdN, GaScN and ZnMgO films: 7% off on 15 values (mark 10%); the changes are 37% off; 6 of 6 go the right way. This met our marks.", "The steepest slope of a uniform reversal's energy against its polarisation, in stress-free cells, against alloy films' coercive fields: 4.0 times as large on 9 values (mark 50%). This missed our marks. In clamped AlScN it's 6 times. Films switch by nuclei and moving walls.", "That slope's relative changes, against those of coercive fields: the changes are 39% off; 12 of 14 go the right way. This met our marks.", "Barriers have no measured values. Other dopants weren't checked, nor the effects of vacancies.", "VASP's r²SCAN+rVV10 differs by 1% on 6 barriers (of 228 meV per formula unit on average).", "In undoped crystals, on 24 barriers (of 409 meV per formula unit on average), the differences from the RPA are 3% for r²SCAN+rVV10, 4% for r²SCAN, 8% for PBEsol, 4% for LDA and 2% for HSE06.", "The free path is searched twice, the second time harder, and the lower sound one is kept. ", "Our DFT code warns that the Berry phases' mesh is coarse, but 2×2×4 k-points changed 7 polarisations by 0.2% at most.", "Another quasi-random arrangement of the dopants changed 12 uniform barriers by 4% on average, and 19 meV per formula unit at most."], "starting_state": {"r²SCAN+rVV10": {"a_A": 3.303, "c_A": 5.136, "c_over_a": 1.555, "mean_u": 0.3845, "least_and_most_buckling_of_a_column_A": [0.51, 0.63], "volume_per_cation_site_A3": 24.26, "by_element": {"Ga": {"coordination": 4.0, "bond_A": 1.978, "bader_charge_e": 1.65}, "In": {"coordination": 4.0, "bond_A": 2.145, "bader_charge_e": 1.57}, "N": {"coordination": 3.9, "bond_A": 1.986, "bader_charge_e": -1.65}}, "mean_stress_in_the_plane_GPa": 11.5}, "gap_eV": {"r²SCAN+rVV10": 1.71, "HSE06": 2.56}}, "uniform_reversal": {"by the layered hexagonal structure": {"motion": "Each buckled layer flattens, and buckles the other way.", "barrier_meV_per_formula_unit": {"r²SCAN+rVV10": 425.3, "r²SCAN": 427.9, "PBEsol": 407.5, "LDA": 425.0, "HSE06": 434.0}, "polarisation_uC_per_cm2": {"r²SCAN+rVV10": 120.5, "r²SCAN": 120.2, "PBEsol": 120.4, "LDA": 122.6}, "steepest_slope_as_a_field_there_and_back_MV_per_cm": {"r²SCAN+rVV10": [34.0, 33.9], "r²SCAN": [34.4, 34.3], "PBEsol": [32.6, 32.5], "LDA": [34.3, 34.3]}, "reversed_state's_energy_meV_per_formula_unit": {"r²SCAN+rVV10": 0.0, "r²SCAN": 0.0, "PBEsol": 0.0, "LDA": 0.0}, "r²SCAN+rVV10": {"anions'_mean_travel_against_the_cations_A": 1.187, "effective_charge_of_an_anion_over_that_travel_e": -3.07, "images": {"charge_switched_uC_per_cm2": [0.0, 5.9, 16.6, 34.4, 58.4, 87.6, 120.5, 153.3, 182.5, 206.5, 224.2, 234.9, 240.9], "energy_meV_per_formula_unit": [0.0, 13.9, 55.3, 137.8, 259.4, 376.5, 426.2, 376.6, 259.4, 137.7, 56.1, 14.4, 0.0], "largest_force_left_eV_per_A": 0.04}}, "top": {"r²SCAN+rVV10": {"a_A": 3.303, "c_A": 4.816, "c_over_a": 1.458, "mean_u": 0.5, "least_and_most_buckling_of_a_column_A": [0.0, 0.0], "volume_per_cation_site_A3": 22.75, "by_element": {"Ga": {"coordination": 3.3, "bond_A": 1.91, "bader_charge_e": 1.7}, "In": {"coordination": 4.1, "bond_A": 2.121, "bader_charge_e": 1.65}, "N": {"coordination": 3.2, "bond_A": 1.919, "bader_charge_e": -1.7}}, "mean_stress_in_the_plane_GPa": -4.0}, "gap_eV": {"r²SCAN+rVV10": 1.78, "HSE06": 2.61}}}}, "lowest_free_path_found": {"search": "PET-MAD relaxed 10 paths, towards 1 reversed state. The one that was kept, by its r²SCAN+rVV10 top, began as the route by the layered hexagonal structure, taken by single columns. It has 20 high summits in PET-MAD, of which r²SCAN+rVV10 refined 1.", "barrier_meV_per_formula_unit": {"r²SCAN+rVV10": 102.6, "r²SCAN": 98.0, "PBEsol": 96.3, "LDA": 102.6, "HSE06": 97.1}, "r²SCAN+rVV10": {"barrier_eV_per_cell": 4.92, "barrier_over_the_lowest_uniform_one": 0.24, "columns_at_the_top": {"under a fifth of the way": 9, "on their way": 1, "over four fifths of the way": 14}}, "top": {"r²SCAN+rVV10": {"a_A": 3.303, "c_A": 5.19, "c_over_a": 1.571, "mean_u": 0.5214, "least_and_most_buckling_of_a_column_A": [-0.64, 0.64], "volume_per_cation_site_A3": 24.52, "by_element": {"Ga": {"coordination": 3.9, "bond_A": 1.97, "bader_charge_e": 1.66}, "In": {"coordination": 3.9, "bond_A": 2.144, "bader_charge_e": 1.58}, "N": {"coordination": 3.9, "bond_A": 1.978, "bader_charge_e": -1.65}}, "mean_stress_in_the_plane_GPa": 9.3}, "gap_eV": {"r²SCAN+rVV10": 1.67, "HSE06": 2.52}}}, "changes": {"from": "GaN with In on 8.33% of the cation sites, as a (0001) film at 0% biaxial strain", "the barrier to uniform reversal by the layered hexagonal structure, in meV per formula unit": {"r²SCAN+rVV10": -143.0, "r²SCAN": -130.2, "PBEsol": -134.6, "LDA": -145.0, "HSE06": -132.5, "methods_agree_on_the_sign": "yes"}, "the barrier on the lowest free path found, in meV per formula unit": {"r²SCAN+rVV10": -17.1, "r²SCAN": -14.9, "PBEsol": -15.8, "LDA": -17.5, "HSE06": -13.4, "methods_agree_on_the_sign": "yes"}, "the polarisation that reverses by the layered hexagonal structure, in μC/cm²": {"r²SCAN+rVV10": -10.9, "r²SCAN": -10.5, "PBEsol": -10.7, "LDA": -11.2, "methods_agree_on_the_sign": "yes"}}, "r²SCAN+rVV10_structure_at_the_top_by_the_layered_hexagonal_structure": {"cell_A": [[9.909, 0.0, 0.0], [0.0, 11.442, 0.0], [0.0, 0.0, 9.632]], "fractional_positions": {"Ga": "0.0003 0.0009 0.9713; 0.1662 0.2506 0.9722; 0.0012 0.1668 0.2174; 0.1643 0.4171 0.2169; 0.9952 0.0011 0.4708; 0.1617 0.2503 0.4695; 0.9997 0.1674 0.7249; 0.1619 0.4161 0.7238; 0.9997 0.4999 0.9713; 0.1655 0.7501 0.9697; 0.0026 0.6663 0.2179; 0.1643 0.9157 0.2169; 0.9945 0.4997 0.4707; 0.1611 0.7503 0.4725; 0.9995 0.6657 0.7248; 0.1630 0.9167 0.7247; 0.3322 0.9998 0.9710; 0.5001 0.2472 0.9729; 0.3311 0.1680 0.2168; 0.4993 0.4121 0.2182; 0.5047 0.2473 0.4693; 0.3304 0.1643 0.7254; 0.3321 0.5007 0.9710; 0.4991 0.7512 0.9682; 0.3301 0.6690 0.2163; 0.4990 0.9204 0.2166; 0.5036 0.7515 0.4745; 0.3304 0.6719 0.7255; 0.5018 0.9169 0.7263; 0.6677 0.9996 0.9706; 0.8337 0.2491 0.9722; 0.6676 0.1655 0.2172; 0.8357 0.4122 0.2165; 0.6722 0.9999 0.4721; 0.8337 0.2490 0.4699; 0.6699 0.1623 0.7249; 0.8369 0.4154 0.7256; 0.6686 0.4992 0.9713; 0.8351 0.7511 0.9702; 0.8359 0.9202 0.2179; 0.6733 0.4989 0.4713; 0.8361 0.7513 0.4735; 0.6700 0.6702 0.7239; 0.8356 0.9171 0.7250", "In": "0.3325 0.9998 0.4711; 0.5015 0.4149 0.7228; 0.3315 0.5018 0.4697; 0.6671 0.6671 0.2203", "N": "0.0009 0.0028 0.2144; 0.1654 0.2505 0.2147; 0.9992 0.1650 0.4749; 0.1512 0.4120 0.4636; 0.0001 0.0016 0.7278; 0.1665 0.2508 0.7271; 0.9995 0.1674 0.9673; 0.1669 0.4172 0.9773; 0.9979 0.5012 0.2145; 0.1654 0.7493 0.2145; 0.9994 0.6637 0.4765; 0.1509 0.9120 0.4662; 0.9997 0.4995 0.7275; 0.1635 0.7523 0.7277; 0.9989 0.6665 0.9663; 0.1666 0.9168 0.9754; 0.3316 0.0014 0.2202; 0.4992 0.2469 0.2150; 0.3323 0.1811 0.4702; 0.5141 0.4113 0.4706; 0.3306 0.9975 0.7220; 0.5011 0.2342 0.7270; 0.3319 0.1657 0.9720; 0.4986 0.4160 0.9702; 0.3343 0.5009 0.2204; 0.4875 0.7579 0.2142; 0.3329 0.6827 0.4741; 0.5148 0.9132 0.4778; 0.3198 0.5066 0.7207; 0.5012 0.7494 0.7285; 0.3326 0.6666 0.9680; 0.4992 0.9184 0.9650; 0.6670 0.9989 0.2142; 0.8354 0.2471 0.2237; 0.6687 0.1640 0.4657; 0.8339 0.4145 0.4706; 0.6698 0.9983 0.7285; 0.8323 0.2495 0.7185; 0.6685 0.1664 0.9763; 0.8347 0.4142 0.9716; 0.6673 0.4865 0.2129; 0.8473 0.7574 0.2266; 0.6681 0.6651 0.4722; 0.8339 0.9170 0.4724; 0.6807 0.5071 0.7295; 0.8354 0.7522 0.7171; 0.6681 0.6681 0.9719; 0.8343 0.9162 0.9706"}}, "run_times": ["one route's r²SCAN+rVV10 relaxations and elastic bands in our DFT code, with starts and steps from PET-MAD (96 atoms): 513 s on 8 vCPUs (AMD EPYC 9755).", "a search for paths with PET-MAD, and its r²SCAN+rVV10 saddles in our DFT code, 2 runs (96 atoms): 2,536 to 5,476 s each on 16 vCPUs (Intel Xeon 6975P-C).", "r²SCAN+rVV10 single points in our DFT code, with a search for lower electronic states and Bader charges (96 atoms): 461 s on 8 vCPUs (AMD EPYC 9755).", "the phases, bands and saddle relaxed again in r²SCAN, in our DFT code, with steps from PET-MAD (96 atoms): 739 s on 8 vCPUs (AMD EPYC 9755).", "r²SCAN single points in our DFT code, with a search for lower electronic states (96 atoms): 130 s on 8 vCPUs (AMD EPYC 9755).", "the phases, bands and saddle relaxed again in PBEsol, in our DFT code, with steps from PET-MAD (96 atoms): 498 s on 8 vCPUs (AMD EPYC 9755).", "PBEsol single points in our DFT code, with a search for lower electronic states (96 atoms): 82 s on 8 vCPUs (AMD EPYC 9755).", "the phases, bands and saddle relaxed again in LDA, in our DFT code, with steps from PET-MAD (96 atoms): 320 s on 8 vCPUs (AMD EPYC 9755).", "LDA single points in our DFT code, with a search for lower electronic states (96 atoms): 84 s on 8 vCPUs (AMD EPYC 9755).", "HSE06 single points in our DFT code, with a search for lower electronic states (96 atoms): 29 s on one H100.", "r²SCAN+rVV10 single points in our DFT code, with a search for lower electronic states and Berry phases (96 atoms): 234 s on 8 vCPUs (AMD EPYC 9755).", "r²SCAN single points in our DFT code, with a search for lower electronic states and Berry phases (96 atoms): 183 s on 8 vCPUs (AMD EPYC 9755).", "PBEsol single points in our DFT code, with a search for lower electronic states and Berry phases (96 atoms): 138 s on 8 vCPUs (AMD EPYC 9755).", "LDA single points in our DFT code, with a search for lower electronic states and Berry phases (96 atoms): 138 s on 8 vCPUs (AMD EPYC 9755)."]}